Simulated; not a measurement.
{"step": "Ir(Me-amd)(CO)2* → Ir(CO)2* + Me-amd*", "abbreviations": {"Me-amd": "N,N'-dimethylacetamidinate, C4H9N2"}, "face": "IrSi(011)", "about": "Part of a network of reactions for the thermal atomic layer deposition of IrSi on itself. The slab was cut from the crystal at rev-vdW-DF2's lattice (a = 5.556, b = 3.295, c = 6.265 Å), and is 7.4 Å thick, with its lowest 50% of atoms held and Si outermost. In rev-vdW-DF2 it had the lowest surface energy, by only 1 to 3%, of 38 endings of 9 low-index faces that aren't polar, each in its smallest cell, at chemical potentials midway between those of the film's equilibria with its two neighbouring solids. In rev-vdW-DF2's tests of this slab with Cl, CO and an adatom, a finer k-mesh than the energies' moved an energy of adsorption by up to 0.03 eV (1.6%), and more held layers by 0.07 eV (4.1%), where the percentages are of those energies' mean size.", "method": "Plane-wave PAW DFT in our DFT code. rev-vdW-DF2 made the structures and vibrations, from starts that learned potentials proposed, and r²SCAN+rVV10, optB88-vdW and RPBE are single points on those structures. optB88-vdW is close kin to rev-vdW-DF2, so their agreement shows little, and RPBE has no dispersion, so it binds large fragments too weakly. A star marks what is adsorbed. Each fragment is alone in its cell on a clean face, where a film that grows is crowded and rough. Energies are electronic, with no zero-point energy unless they say so. The slab is Ir48Si48, with its lowest 48 atoms held, in a cell of 1.57 nm² by 25 Å, with a dipole correction. Its k-mesh is 2×2 shifted for structures and 2×2 shifted for energies, which are extrapolated from a Gaussian smearing of 0.2 eV. Each energy had a search for lower electronic states. rev-vdW-DF2's also tested for a magnet, and the other methods have spin only where it found one. Wavenumbers are with the slab held still, so by the reduced mass the stretch of a bond to one of its atoms is too low, by up to about half where that atom is much the lighter. Reactants and products are each at their lowest found, and apart, from runs that aren't among those timed here. For a metal complex that any cycle doses, a whole silane, H2, O2, O3 and N2O, that is only among the forms in which it lands from the gas. Free molecules and solids were relaxed in rev-vdW-DF2 too, in cells and meshes of their own, and each method has one cutoff for them and the slab. Atoms count as bonded within 1.22 times the sum of their covalent radii plus 0.1 Å, and hollows of different stacking aren't told apart.", "search": "The learned potential PET-MAD began 32 scans, and refined the lowest, which it also tried at 24 other places. Another learned potential climbed from 32 copies of the lowest tops. DFT tried 4 of the lowest paths, and a lower one may exist. Moves between sites and conformers are taken to be faster than the step. One calculator jumped between all these structures, which is the likely cause of any warning on its trajectory's energy.", "known_errors": ["Against 15 barriers of small molecules on Ru, Rh, Ir and NiAl, derived from measurements (three are those of functionals that match molecular beams, one of them RPBE), the mean absolute error was 0.41 eV (46% of the mean size) in rev-vdW-DF2, 0.50 (55%) in r²SCAN+rVV10, 0.35 (39%) in optB88-vdW and 0.16 (18%) in RPBE. On average rev-vdW-DF2 put the 7 from the gas 0.56 eV (77%) too low, the 5 splittings on the surface 0.29 eV (31%) too low and the 3 recombinations 0.28 eV (22%) too high. In rev-vdW-DF2, 29 differences between them of over 0.2 eV (0.87 on average) were 58% off, and 86% had the right sign. So rev-vdW-DF2 missed our pass mark (0.2 eV and 25%, with differences under 50% off and 85% right in sign). RPBE met it. Trends between faces are barely tested. No measured case had a halogen, a precursor or a large ligand, or was on Mo or a silicide.", "In all 26 whole reactions that were checked against tabulated enthalpies (of metal halides, carbonyls and RuO₄), all four methods put the way from the gaseous precursor to the film too far uphill, by a mean 1.6 to 1.9 eV a molecule (47% to 57% of the mean size). Their spread doesn't show this error, and how it's shared among the steps is unknown.", "A random 162 steps were searched again on PET-MAD alone, about three times as hard and from another seed. In rev-vdW-DF2 its top was over 0.1 eV lower (about 14% of a typical barrier) in 24, and that much higher in 11. Only 10 of the lower ones were converged saddles that lead to the products, and those were at most 0.5 eV lower.", "As a test of the program alone, VASP made r²SCAN+rVV10 single points on the same structures for 1099 steps of smaller fragments without spin. Its barriers differed from our DFT code's by a mean 0.004 eV (0.6% of their mean size), and by at most 0.03."], "outcome": "The top is a saddle that was converged on DFT's forces, with a negative curvature along its mode. DFT relaxations from its two sides gave the structures before and after it. Those could stop at 0.05 eV/Å, so either may be a shelf and no true minimum.", "top_above_the_reactants_eV": {"rev-vdW-DF2": 0.22, "r²SCAN+rVV10": 0.24, "optB88-vdW": 0.22, "RPBE": 0.25, "range": "0.03 eV, 13% of their mean size (0.02 eV without RPBE)"}, "top_above_the_free_molecule_eV": {"rev-vdW-DF2": -3.35, "r²SCAN+rVV10": -3.9, "optB88-vdW": -3.2, "RPBE": -1.17, "range": "2.73 eV, 94% of their mean size (0.70 eV without RPBE)", "signs": "agree"}, "reaction_energy_eV": {"rev-vdW-DF2": -0.89, "r²SCAN+rVV10": -0.98, "optB88-vdW": -0.94, "RPBE": -1.31, "range": "0.42 eV, 41% of their mean size (0.09 eV without RPBE)", "signs": "agree"}, "rates": {"about": "By transition-state theory, at kT/h over the highest in free energy of the top and the two sides, with no tunnelling, diffusion or count of equivalent paths. Where two fragments meet, a constant is per site, and is to be multiplied by both coverages. The adsorbate's atoms vibrate harmonically on a rigid slab, with imaginary modes and those under 50 cm⁻¹ raised to that, which understates the entropy of what is loosely bound.", "°C": [200, 300, 400], "forward": {"rev-vdW-DF2_zero_point_change_to_the_top_eV": -0.02, "rev-vdW-DF2_prefactor_over_the_top_at_300_°C_per_s": "3.1e+12", "log10_rate_constant_per_s": {"rev-vdW-DF2": [10.3, 10.7, 11.0], "r²SCAN+rVV10": [10.0, 10.5, 10.8], "optB88-vdW": [10.3, 10.7, 11.0], "RPBE": [10.0, 10.5, 10.8], "range": [0.3, 0.2, 0.2], "range_without_RPBE": [0.3, 0.2, 0.2]}}, "backward": {"rev-vdW-DF2_zero_point_change_to_the_top_eV": -0.03, "rev-vdW-DF2_prefactor_over_the_top_at_300_°C_per_s": "3.1e+11", "log10_rate_constant_per_s": {"rev-vdW-DF2": [0.0, 2.0, 3.4], "r²SCAN+rVV10": [-1.2, 1.0, 2.5], "optB88-vdW": [-0.6, 1.5, 3.0], "RPBE": [-4.8, -2.0, 0.0], "range": [4.8, 4.0, 3.4], "range_without_RPBE": [1.2, 1.0, 0.9]}}, "from_the_gas": {"about": "Of an ideal gas that is trapped at every collision, and then either leaves or takes this step, on 15 sites a nm².", "collisions_per_site_and_s_at_10_Pa": [4400.0, 4000.0, 3700.0], "log10_chance_per_collision": {"rev-vdW-DF2": [0.0, 0.0, 0.0], "r²SCAN+rVV10": [0.0, 0.0, 0.0], "optB88-vdW": [0.0, 0.0, 0.0], "RPBE": [0.0, 0.0, -0.4], "range": [0.0, 0.0, 0.4], "range_without_RPBE": [0.0, 0.0, 0.0]}}}, "in_rev-vdW-DF2": {"apart": {"Ir(Me-amd)(CO)2*": "Ir to 3 Ir and 2 Si; N to 1 Si; C to 1 Ir and 1 Si; O to 1 Si", "Ir(CO)2*": "Ir to 4 Ir and 2 Si", "Me-amd*": "N to 1 Si (×2)"}, "along_the_path": {"before": {"eV_against_the_top_on_the_structures_mesh": -0.21, "parting_Ir1–N12_Å": 2.17, "bonded": "Ir to 3 Ir and 2 Si; N to 1 Si; C to 1 Ir and 1 Si; O to 1 Si"}, "top": {"eV_against_the_top_on_the_structures_mesh": 0.0, "parting_Ir1–N12_Å": 2.69, "bonded": "Ir to 4 Ir and 2 Si; N to 1 Si; N to 1 Ir; C to 1 Ir and 1 Si; O to 1 Si"}, "after": {"eV_against_the_top_on_the_structures_mesh": -0.92, "parting_Ir1–N12_Å": 4.35, "bonded": "Ir to 4 Ir and 2 Si; N to 1 Si (×2); C to 1 Ir and 1 Si; O to 1 Si"}}, "at_the_top": {"bonds_to_the_slab_Å": {"Ir1–Si(s)": [2.4, 2.77], "Ir1–Ir(s)": [2.82, 2.82, 2.93, 3.06], "N6–Si(s)": [1.8], "N12–Ir(s)": [2.3], "C19–Ir(s)": [1.98], "C19–Si(s)": [2.41], "O20–Si(s)": [1.93]}, "own_bonds_Å": {"C2–N6": 1.47, "N6–C7": 1.36, "C7–C8": 1.5, "C7–N12": 1.32, "N12–C13": 1.47, "Ir1–C17": 1.84, "C17–O18": 1.16, "Ir1–C19": 1.98, "C19–O20": 1.28}, "bader_charge_e": -1.43, "bader_charges_e": {"Ir1": 0.1, "C2": 0.32, "N6": -1.42, "C7": 1.01, "C8": 0.02, "N12": -1.08, "C13": 0.32, "C17": 0.9, "O18": -1.12, "C19": 0.5, "O20": -1.25}, "work_function_eV": {"clean": 4.95, "with_it": 4.37}, "d_band_centre_of_the_bonded_atoms_when_clean_eV": -2.11, "largest_move_of_a_slab_atom_Å": 0.25, "wavenumbers_cm-1": "64i 52 60 76 83 94 96 99 110 121 177 189 202 236 253 269 306 323 353 393 428 448 473 498 526 534 563 621 708 820 959 1004 1022 1081 1096 1113 1131 1169 1345 1349 1356 1385 1410 1417 1428 1440 1444 1449 1452 1496 1961 2905 2916 2949 2972 2979 2998 3008 3024 3079", "structure_Å": "Ir1 0.00 0.00 1.11; C2 -4.08 2.14 2.70; H3 -4.44 3.11 3.07; H4 -3.98 1.43 3.53; H5 -4.83 1.75 2.00; N6 -2.81 2.28 1.96; C7 -1.66 2.58 2.60; C8 -1.68 2.99 4.05; H9 -2.70 3.16 4.42; H10 -1.10 3.91 4.20; H11 -1.22 2.21 4.67; N12 -0.51 2.51 1.94; C13 0.71 2.94 2.62; H14 0.70 4.03 2.82; H15 0.86 2.41 3.57; H16 1.56 2.73 1.96; C17 0.59 -0.33 2.83; O18 0.93 -0.55 3.92; C19 -1.88 -0.61 1.07; O20 -2.85 -1.15 1.70; Si(s) 0.21 0.35 -1.63; Ir(s) 2.14 1.36 -0.60; Ir(s) -2.06 -0.04 -0.82; Ir(s) -0.13 -2.08 -0.78; Ir(s) -0.44 2.49 -0.35; Si(s) 1.94 -0.95 0.07; Si(s) -2.82 2.20 0.16; Si(s) -4.02 -1.25 0.18"}}, "run_times": ["a search for a fragment's poses with the learned potential PET-MAD (116 atoms): 2,002 s on 16 vCPUs (Intel Xeon).", "a search for a step's saddles with the learned potential PET-MAD (116 atoms): 2,149 s on 16 vCPUs (Intel Xeon).", "rev-vdW-DF2 search for a saddle and its ends in our DFT code, with the learned potential PET-MAD choosing the steps, 2 runs (116 atoms): 1,063 to 1,492 s each on 16 vCPUs (AMD EPYC, Intel Xeon).", "rev-vdW-DF2 relaxation of a slab in our DFT code (96 atoms): 55 s on 16 vCPUs (AMD EPYC).", "rev-vdW-DF2 single point on a slab in our DFT code, with a search for lower electronic states, 3 runs (96 to 116 atoms): 29 to 432 s each on 16 vCPUs (AMD EPYC, Intel Xeon).", "r²SCAN+rVV10 single point on a slab in our DFT code, with a search for lower electronic states, 2 runs (96 to 116 atoms): 116 to 272 s each on 16 vCPUs (AMD EPYC, Intel Xeon).", "optB88-vdW single point on a slab in our DFT code, with a search for lower electronic states, 2 runs (96 to 116 atoms): 31 to 44 s each on 16 vCPUs (AMD EPYC).", "RPBE single point on a slab in our DFT code, with a search for lower electronic states, 2 runs (96 to 116 atoms): 21 to 123 s each on 16 vCPUs (AMD EPYC, Intel Xeon).", "searches for saddles and their ends with a learned potential, and not DFT (116 atoms): 29 s on one shared H100.", "rev-vdW-DF2 force constants of an adsorbate by finite differences in our DFT code, 4 runs (116 atoms): 1,085 to 4,704 s each on 16 vCPUs (Intel Xeon)."]}